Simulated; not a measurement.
{"material": "amorphous Si₃₁Ge₇Te₆₂", "family": "selector and phase-change alloys", "design": {"base": "Te", "second": "Si", "second_percent": 31, "third": "Ge", "third_percent": 7, "fourth": null, "fourth_percent": 0}, "nominal_atomic_percent": {"Ge": 7.0, "Si": 31.0, "Te": 62.0}, "method": "One cell of this glass, which learned potentials quenched from the melt and DFT then relaxed. One cell's values scatter about the glass's. The melts were cooled under a load, which was chosen to bring six trial glasses near their measured densities. So fast a quench leaves more disorder than a real glass has, and the composition may really crystallise or unmix. VASP then calculated the cells in r²SCAN+rVV10 at one k-point, without spin. A cell counts as relaxed if no force is over 0.15 eV/Å. A learned potential proposes how the ions follow a strain or a field, and directions in which it slides are pinned. That can leave one cell's modulus a fifth too high. The moduli are Voigt's averages, an upper bound. Neighbours are counted within 0.4 Å of the sum of their covalent radii but not across four-membered rings, and their means are over the atoms. The mean bond length averages each kind of bond's median. The formation energy is from the elements' crystals and molecules, whose runs had their own cutoff and k-meshes, with no correction. The electrons' responses are plain r²SCAN's. The spectrum is of independent electrons on a finer mesh, with the empty bands raised by HSE06's shift. Tauc's line is fitted where α is 100,000 to 400,000 per cm. The index is at 1550 nm, from that spectrum alone. The index leaves out the defects' absorption, below the Tauc gap or under 0.25 eV in r²SCAN. A nearly gapless cell's index can be a fifth from the others'.", "check_against_measurements": {"summary": "Against measurements on chalcogenide films and glasses, this method's mean error, and its root-mean-square error in a change, were: density 3% low and 4% (32 cases, and 1 with no value); Young's modulus 14% low and 20% (32 cases); index 7% high and 11% (18 cases); dielectric constant κ 4% high and 24% (8 cases, and 2 with no value); Tauc gap 22% low and 29% (27 cases). Over amorphous materials of all sorts, they were 1% high and 2% for 50 bond lengths, and 1% high and 13% for 53 coordination numbers. Between like materials the Tauc gap did no better than predicting no change. There were too few cases to judge dielectric constant κ. No formation energy or thermal conductivity was compared.", "properties": {"density": {"bar": "met", "least_change_taken_as_resolved": "10%"}, "Young's modulus": {"bar": "missed, with an error in a change of 20%, against a bar of 13% and 44% for predicting no change", "least_change_taken_as_resolved": "22%"}, "refractive index": {"bar": "missed, with an error in a change of 11%, against a bar of 3.5% and 22% for predicting no change", "least_change_taken_as_resolved": "13%"}, "mean bond length": {"bar": "missed, with an error in a change of 2.7% among films, against a bar of 2% and 22% for predicting no change", "least_change_taken_as_resolved": "4%"}, "mean coordination number": {"bar": "missed, with an error in a change of 13% (15% among films), against a bar of 10% and 69% for predicting no change", "least_change_taken_as_resolved": "17%"}}, "failed": {"Tauc gap, between like materials": "an error in a change of 29%, against a bar of 9% and 24% for predicting no change"}}, "atoms_in_the_cell": {"Ge": 7, "Si": 31, "Te": 62}, "density_g_per_cm3": 4.411, "youngs_modulus_gpa": 21.025, "mean_coordination": 2.76, "mean_bond_length_angstrom": 2.554, "formation_energy_ev_per_atom": 0.024, "static_dielectric_constant": 12.351, "refractive_index": 3.083, "tauc_gap_ev": 1.089, "bulk_modulus_gpa": 15.707, "shear_modulus_gpa": 8.233, "electronic_dielectric_constant": 8.75, "hse06_gap_between_levels_at_gamma_ev": 0.89, "failures": [], "structure_from_the_learned_potential": {"cubic_cell_side_angstrom": 15.09, "positions_angstrom": {"Ge": [[7.919, 13.151, 2.755], [11.802, 10.276, 14.783], [1.122, 2.237, 8.927], [7.203, 6.363, 13.358], [11.064, 12.497, 0.871], [5.322, 12.632, 10.586], [14.11, 13.57, 6.779]], "Si": [[0.698, 10.577, 13.207], [5.017, 5.523, 8.99], [12.877, 4.688, 0.921], [9.323, 0.754, 0.984], [8.48, 12.561, 8.804], [3.731, 0.305, 11.662], [10.025, 7.099, 5.635], [3.774, 5.346, 13.286], [6.401, 9.075, 9.302], [14.891, 3.427, 5.122], [11.881, 2.112, 13.669], [12.718, 7.129, 8.129], [10.774, 6.887, 13.424], [4.641, 11.925, 4.455], [10.953, 10.05, 3.229], [11.362, 15.005, 8.613], [10.418, 0.098, 10.732], [14.007, 8.038, 10.966], [4.658, 5.066, 1.799], [7.276, 9.058, 3.649], [3.668, 4.219, 5.529], [1.231, 11.472, 4.672], [3.556, 2.354, 4.146], [4.133, 3.98, 10.552], [9.824, 3.006, 12.962], [13.938, 1.614, 6.288], [2.452, 11.325, 1.298], [13.583, 5.4, 4.47], [2.089, 12.509, 13.162], [3.72, 10.348, 2.987], [11.591, 1.143, 0.681]], "Te": [[11.038, 5.191, 4.268], [1.165, 2.315, 3.259], [7.564, 6.938, 5.051], [1.873, 9.103, 4.16], [10.598, 12.537, 3.51], [1.462, 4.331, 6.954], [5.391, 8.842, 1.933], [13.555, 11.707, 13.123], [4.791, 7.624, 13.292], [3.199, 7.22, 8.666], [8.689, 10.003, 8.772], [10.251, 5.124, 11.702], [5.242, 2.685, 2.326], [8.933, 8.559, 13.181], [4.065, 12.367, 14.708], [12.312, 2.255, 8.112], [5.347, 10.125, 11.388], [8.798, 13.614, 15.007], [0.99, 12.93, 2.603], [13.0, 14.246, 0.978], [6.152, 13.386, 8.234], [2.554, 1.272, 13.611], [9.698, 13.929, 7.007], [1.271, 9.359, 0.242], [6.917, 5.886, 1.083], [13.776, 3.783, 13.822], [8.817, 2.001, 10.852], [13.125, 9.788, 2.022], [10.76, 9.503, 5.668], [9.378, 12.916, 11.146], [14.161, 7.333, 6.004], [12.569, 0.349, 12.029], [13.107, 13.282, 9.133], [6.039, 14.586, 12.203], [8.27, 2.775, 14.976], [6.938, 11.082, 5.232], [10.349, 6.299, 8.013], [3.831, 1.681, 9.408], [13.19, 7.727, 13.348], [0.528, 14.372, 13.777], [13.979, 5.766, 9.836], [2.996, 12.29, 6.309], [1.037, 0.362, 6.929], [5.475, 3.506, 12.63], [14.595, 6.029, 2.221], [12.706, 9.383, 9.288], [4.932, 14.076, 3.144], [10.755, 6.08, 0.711], [5.687, 4.031, 7.028], [4.732, 0.548, 5.445], [4.86, 8.971, 7.316], [14.287, 11.113, 6.05], [12.88, 14.909, 4.903], [2.624, 13.22, 10.717], [3.83, 6.194, 3.98], [8.644, 0.634, 3.371], [12.443, 2.699, 2.455], [9.004, 9.304, 1.833], [2.018, 4.963, 11.474], [7.069, 6.673, 9.908], [2.564, 5.061, 0.346], [1.253, 9.008, 11.3]]}}, "structure_relaxed_by_dft": {"cubic_cell_side_angstrom": 15.179, "positions_angstrom": {"Ge": [[7.978, 13.162, 2.691], [11.907, 10.258, 14.8], [1.381, 2.868, 9.078], [7.263, 6.477, 13.459], [11.094, 12.488, 0.854], [5.333, 12.762, 10.578], [14.718, 13.353, 6.877]], "Si": [[0.744, 10.614, 13.25], [5.098, 5.602, 9.084], [12.927, 4.628, 0.962], [9.383, 0.725, 0.944], [8.556, 12.668, 8.844], [3.73, 0.368, 11.763], [10.043, 7.07, 5.637], [3.851, 5.532, 13.44], [6.409, 9.201, 9.284], [15.027, 3.441, 5.286], [11.959, 2.094, 13.718], [12.799, 7.13, 8.088], [10.844, 6.897, 13.524], [4.499, 11.975, 4.545], [10.996, 10.106, 3.261], [11.542, 14.983, 8.617], [10.529, 0.082, 10.705], [14.047, 8.089, 10.973], [4.695, 5.074, 1.841], [7.262, 9.098, 3.757], [3.715, 4.311, 5.557], [0.997, 11.422, 4.573], [3.54, 2.392, 4.243], [4.301, 4.087, 10.734], [9.899, 2.958, 12.997], [14.152, 1.601, 6.524], [2.485, 11.338, 1.256], [13.611, 5.304, 4.539], [2.143, 12.546, 13.195], [3.715, 10.391, 2.995], [11.654, 1.096, 0.635]], "Te": [[11.055, 5.159, 4.264], [1.153, 2.276, 3.419], [7.573, 6.897, 5.068], [1.87, 9.1, 4.128], [10.654, 12.611, 3.511], [1.521, 4.738, 6.832], [5.432, 8.912, 1.976], [13.698, 11.77, 13.256], [4.893, 7.812, 13.452], [3.267, 7.3, 8.849], [8.715, 10.105, 8.822], [10.249, 5.147, 11.81], [5.206, 2.676, 2.381], [9.056, 8.644, 13.36], [4.094, 12.429, 14.776], [12.207, 2.204, 8.034], [5.362, 10.255, 11.389], [8.808, 13.645, 15.113], [0.937, 12.905, 2.484], [13.03, 14.261, 0.892], [6.247, 13.553, 8.271], [2.503, 1.25, 13.722], [9.845, 13.913, 7.034], [1.344, 9.361, 0.164], [6.943, 5.865, 1.084], [13.84, 3.776, 13.928], [8.923, 1.996, 10.853], [13.135, 9.776, 1.994], [10.673, 9.507, 5.678], [9.439, 13.014, 11.184], [14.064, 7.405, 5.893], [12.665, 0.374, 12.029], [13.274, 13.304, 9.182], [6.03, 14.649, 12.279], [8.333, 2.728, 15.002], [6.779, 11.065, 5.37], [10.412, 6.306, 8.024], [3.979, 1.834, 9.554], [13.257, 7.755, 13.374], [0.506, 14.374, 13.717], [14.056, 5.809, 9.853], [2.644, 12.46, 6.247], [1.082, 0.717, 7.615], [5.591, 3.697, 12.845], [14.648, 5.956, 2.297], [12.822, 9.411, 9.207], [4.975, 14.143, 3.325], [10.852, 6.119, 0.741], [5.711, 4.092, 7.109], [4.688, 0.583, 5.568], [4.802, 9.059, 7.326], [13.967, 11.091, 5.638], [13.421, 14.886, 5.084], [2.685, 13.368, 10.753], [3.933, 6.259, 4.001], [8.617, 0.603, 3.297], [12.483, 2.621, 2.447], [8.994, 9.358, 1.934], [2.124, 5.002, 11.615], [7.136, 6.829, 9.954], [2.603, 5.157, 0.379], [1.202, 9.059, 11.309]]}}, "run_times": ["melt and quench on a learned NEP in LAMMPS, and an anneal on PET-MAD-S 1.6, 6 runs (100 atoms): 984 to 1,171 s each on 4 vCPUs (AMD EPYC).", "r²SCAN+rVV10 relaxation in VASP, 6 runs (100 atoms): 375 to 989 s each on 16 vCPUs (AMD EPYC, Intel Xeon).", "r²SCAN response to a field in VASP, with no result, 2 runs: 67 to 7,918 s each on 16 vCPUs (AMD EPYC, Intel Xeon).", "r²SCAN+rVV10 elastic constants in VASP, 6 runs (100 atoms): 834 to 1,658 s each on 16 vCPUs (AMD EPYC, Intel Xeon).", "HSE06 levels in VASP, 4 runs (100 atoms): 162 to 227 s each on 16 vCPUs (AMD EPYC, Intel Xeon).", "r²SCAN optical spectrum in VASP, 4 runs (100 atoms): 498 to 1,060 s each on 16 vCPUs (AMD EPYC, Intel Xeon).", "r²SCAN response to a field in VASP, 2 runs (100 atoms): 1,596 to 1,612 s each on 16 vCPUs (Intel Xeon).", "r²SCAN+rVV10 force constants in VASP, 2 runs (100 atoms): 617 to 835 s each on 16 vCPUs (AMD EPYC)."]}